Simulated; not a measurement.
{"formula": "C13H8ClF2NO", "space_group": "P-1", "property": "relaxed structure and formation energy", "method": {"name": "r²SCAN+rVV10", "program": "dft", "known_error": "On molecular and organic crystals with hydrogen in our tests, none with a Hubbard U, it put 14 formation energies 0.1 eV per atom below their measured enthalpies, and made volumes 5% too small, on average. Its competing phases and elements may have used any of our builds. Put on one zero, their energies agreed within 0.13 meV per atom in nine of ten, but about one magnetic run in fifty ended in another state."}, "notes": ["The hull is built from a list of measured and predicted phases of these elements, in the same method. Most of those were relaxed by a learned potential and then loosely by DFT, which in a few left the potential's cell as it was.", "The formation energy leaves out zero-point energy, which matters with so much hydrogen, and in our tests those of compounds rich in N–H bonds lay 0.06 to 0.19 eV per atom below their measured enthalpies.", "The cohesive energy is relative to free atoms, and not to free molecules.", "An organic compound can lie far above the hull and still keep, since its bonds change only over high barriers.", "The groups are judged by their atoms' distances, and leave out bonds to metals.", "A label such as C1 counts that element's sites, in the structure's order.", "The formation energy is relative to graphite, H₂ molecules, O₂ molecules, N₂ molecules, Cl₂ molecules and F₂ molecules.", "Our list of phases has no other structure of this formula, so none was compared.", "In a crystal of molecules, the gap in r²SCAN+rVV10 was typically 35 to 45% narrower than by G₀W₀ in our tests."], "structure": {"cell": {"a": 5.082, "b": 8.001, "c": 13.388, "alpha": 76.56, "beta": 86.57, "gamma": 86.18}, "sites": [["C", "2i", 0.0087, 0.2528, 0.0059], ["C", "2i", 0.0294, 0.6999, 0.7963], ["C", "2i", 0.0532, 0.7781, 0.2671], ["C", "2i", 0.0901, 0.7085, 0.4523], ["C", "2i", 0.1187, 0.1749, 0.5372], ["C", "2i", 0.1493, 0.765, 0.1614], ["C", "2i", 0.1598, 0.107, 0.7217], ["C", "2i", 0.1763, 0.686, 0.3555], ["C", "2i", 0.1886, 0.2079, 0.1736], ["C", "2i", 0.2084, 0.6542, 0.9615], ["C", "2i", 0.2068, 0.1841, 0.0739], ["C", "2i", 0.2283, 0.6301, 0.8619], ["C", "2i", 0.239, 0.0848, 0.6251], ["H", "2i", 0.1866, 0.6339, 0.5194], ["H", "2i", 0.1866, 0.1552, 0.4626], ["H", "2i", 0.2356, 0.2328, 0.8756], ["H", "2i", 0.2588, 0.0319, 0.7883], ["H", "2i", 0.3379, 0.1541, 0.2281], ["H", "2i", 0.3591, 0.5991, 0.0147], ["H", "2i", 0.3763, 0.1133, 0.048], ["H", "2i", 0.3939, 0.5564, 0.8357], ["O", "2i", 0.3863, 0.7603, 0.1358], ["N", "2i", 0.0448, 0.2359, 0.9035], ["Cl", "2i", 0.4323, 0.5339, 0.3492], ["F", "2i", 0.0511, 0.6798, 0.6985], ["F", "2i", 0.4409, 0.9695, 0.6169]], "relaxed_in": "r²SCAN+rVV10", "before_relaxation": {"source": "a measured one from the Crystallography Open Database", "space_group": "P-1", "cell": {"a": 5.062, "b": 8.7, "c": 13.534, "alpha": 77.52, "beta": 87.02, "gamma": 84.25}, "sites": [["C", "2i", 0.0113, 0.2563, 0.0043], ["C", "2i", 0.0335, 0.7097, 0.7995], ["C", "2i", 0.05, 0.778, 0.2662], ["C", "2i", 0.0815, 0.7084, 0.448], ["C", "2i", 0.1242, 0.1796, 0.5408], ["C", "2i", 0.1451, 0.7632, 0.1619], ["C", "2i", 0.1601, 0.1129, 0.7212], ["C", "2i", 0.1693, 0.6873, 0.3531], ["C", "2i", 0.1761, 0.1986, 0.1716], ["C", "2i", 0.197, 0.6504, 0.9643], ["C", "2i", 0.1985, 0.1813, 0.072], ["C", "2i", 0.2208, 0.6331, 0.8648], ["C", "2i", 0.2412, 0.0938, 0.6263], ["H", "2i", 0.1623, 0.6463, 0.5052], ["H", "2i", 0.1811, 0.1632, 0.4771], ["H", "2i", 0.2095, 0.2409, 0.8764], ["H", "2i", 0.2466, 0.0522, 0.7774], ["H", "2i", 0.303, 0.148, 0.2179], ["H", "2i", 0.3235, 0.5983, 0.0103], ["H", "2i", 0.3411, 0.1186, 0.0511], ["H", "2i", 0.3623, 0.5702, 0.8433], ["O", "2i", 0.3793, 0.7633, 0.1356], ["N", "2i", 0.0491, 0.244, 0.9007], ["Cl", "2i", 0.4256, 0.5422, 0.3454], ["F", "2i", 0.0567, 0.6946, 0.7012], ["F", "2i", 0.4459, 0.9829, 0.6177]]}}, "values": {"formation_energy_eV_per_atom": -0.256, "energy_above_hull_meV_per_atom": 300, "cohesive_energy_eV_per_atom": 5.24, "band_gap_eV": 3.02, "gap_is_direct": false, "least_direct_gap_eV": 3.04, "density_g_per_cm3": 1.68, "volume_Å3_per_atom": 10.15, "magnetic_order": "none", "covalent_groups_of_non_metals_per_formula_unit": {"C13H8ClF2NO": 1}, "dimensions_of_bonding": 0, "is_polar": false, "nearest_neighbours_Å": {"H–N": 1.02, "C–H": 1.08, "C–O": 1.23, "C–F": 1.35, "C–C": 1.38, "C–Cl": 1.73}, "neighbours": {"C1": "2 C at 1.39 Å and 1 N at 1.41 Å", "C2 and C13": "1 F at 1.35 Å and 2 C at 1.38 Å", "C3": "3 C (2 at 1.40 and 1 at 1.49 Å)", "C4, C5, C7, C9, C10, C11 and C12": "1 H at 1.08 Å and 2 C at 1.38 to 1.40 Å (C–C–C 118 to 120°)", "C6": "1 O at 1.23 Å, 1 N at 1.35 Å and 1 C at 1.49 Å", "C8": "2 C at 1.39 and 1.40 Å (121° apart) and 1 Cl at 1.73 Å", "H1, H2, H4, H5, H6, H7 and H8": "1 C at 1.08 Å", "H3": "1 N at 1.02 Å, facing 1 O at 1.92 Å (N–H···O 162°)", "O": "1 C at 1.23 Å", "N": "1 H at 1.02 Å and 2 C at 1.35 and 1.41 Å (C–N–C 126°)", "Cl": "1 C at 1.73 Å", "F1 and F2": "1 C at 1.35 Å"}, "lowest_mixture_of_other_formulas": [{"formula": "C", "share_of_atoms": 0.5}, {"formula": "(H3O)(HF)F", "space_group": "P2_1/c", "share_of_atoms": 0.269, "formation_energy_eV_per_atom": -1.46, "structure_is_from": "the Materials Project"}, {"formula": "NH4Cl", "space_group": "P-43m", "share_of_atoms": 0.231, "formation_energy_eV_per_atom": -0.706, "structure_is_from": "the Materials Project"}], "energy_above_that_mixture_meV_per_atom": 300}, "measured": ["Measured at 298 K: a = 5.062 Å, b = 8.700 Å, c = 13.534 Å, α = 77.52°, β = 87.02° and γ = 84.25° (Zeitschrift für Kristallographie - New Crystal Structures 226, 145, 2011; COD 8103118). The relaxed volume is 8.8% smaller. In the measured cell, the relaxed fractional coordinates put every atom but H within 0.15 Å of its measured place, and every H within 0.25 Å. A measured place of H is often rough, above all where it was found with X-rays, which hardly see H and put it too near the atom that it is bonded to. One C atom's 2 nearest C in the measured crystal lie at a mean of 1.35 Å, and in the relaxed one the same atoms lie at a mean of 1.38 Å. Either the calculation or the measurement may be at fault, since published coordinates are often much less sure than the cell."], "notes_on_the_results": {"notes": ["DFT reaches this structure both by itself and after a learned potential has taken the relaxation's first steps. No distortion of lower symmetry was looked for, except any that an order of spins or orbitals brings, so the crystal may be unstable against one.", "Its volume ends 9% smaller and its cell's b ends 8% shorter than in the measured structure from which it began. The calculation leaves out thermal and zero-point expansion.", "The strongest bonds, judged by their lengths, form separate C₁₃H₈ONClF₂ groups, and the shortest contact between those is H–O at 1.92 Å. Between atoms other than H it is O–N at 2.91 Å.", "No moments survive from a start with parallel spins.", "The band gap is indirect, from the zone-boundary point k = (0, 0.5, 0) to the zone-boundary point k = (0.5, 0, 0). The least direct gap lies at the zone-boundary point k = (0, 0.5, 0). Here k is in the reciprocal axes of the conventional cell."]}, "run_times": {"relaxation_and_ground_state": ["The learned potential PET-MAD, first guess at the structure, which DFT may not use (52 atoms): 23 s on 4 vCPUs (Intel Xeon).", "r²SCAN+rVV10 single point, 2 runs (52 atoms, 24 k-points, spin-polarised): 9 to 11 s each on 16 vCPUs (AMD EPYC).", "r²SCAN+rVV10 relaxation, 5 runs (52 atoms): from 13 s (24 k-points, 2 steps) to 73 s (96 k-points, 2 steps) on 16 vCPUs, summing to 3.0 min.", "r²SCAN+rVV10 single point with band energies, 3 runs (52 atoms, 24 k-points): from 18 s (bands at 15 k-points) to 73 s (bands at 109 k-points) on 16 vCPUs (Intel Xeon), summing to 1.9 min.", "Together these used 85 vCPU-minutes."]}}